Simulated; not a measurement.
{"formula": "Ti2PdPt3", "space_group": "Cmmm", "property": "magnetic moments under pressure", "method": {"name": "r²SCAN, from cells of slightly less and more volume with the shape and atoms relaxed, at 0 K", "program": "dft", "known_error": "In our tests of r²SCAN on three strongly magnetic metals, the net moment's fall with pressure was within 12% of the measured one in two of them, but three times too small in YFe₂, and in 29 crystals whose d ln m/d ln V was 1 or more, another meta-GGA found no magnetic order in half, and typically differed by a factor of two in the rest."}, "notes": ["The values leave out spin–orbit coupling.", "The remaining notes are on the crystal's structure and ground state.", "r²SCAN can give a metal moments that are too large, or that the real one lacks, and can choose the wrong order."], "values": {"log_moment_slope_with_log_volume": 0.57, "hydrostatic_bulk_modulus_GPa": 223}, "structure": {"cell": {"a": 3.966, "b": 11.89, "c": 3.849}, "sites": [["Ti", "4i", 0, 0.338, 0], ["Pd", "2a", 0, 0, 0], ["Pt", "2c", 0.5, 0, 0.5], ["Pt", "4j", 0, 0.169, 0.5]], "relaxed_in": "r²SCAN", "starting_structure": "a calculated one from the Alexandria database"}, "ground_state": {"method": "r²SCAN", "program": "dft", "energy_above_hull_meV_per_atom": 54, "magnetic_order": "ferromagnetic"}, "notes_on_the_results": {"notes": ["With 2% less and more volume (steps of 0.02 in ln V), and the shape and atoms relaxed, in the same magnetic order, the pressure changes by +4.69 and −4.25 GPa, which is a bulk modulus of 223 GPa. Each 1% of volume changes a by 0.36%, b by 0.35% and c by 0.29%.", "The integral of the spin density's size, which is 0.23 μB per atom, changes by −1.09% when squeezed and by +1.19% when stretched, so d ln m/d ln V is 0.57. The net moment changes by −0.008 and +0.008 μB per formula unit."]}, "run_times": {"this_property": ["r²SCAN relaxation in a fixed cell, 6 runs (6 atoms, 972 k-points, spin-polarised): from 11 s (1 step) to 30 s (3 steps) on 16 vCPUs (Intel Xeon), summing to 2.4 min."]}}